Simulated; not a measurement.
{"formula": "La3VO6", "space_group": "Cmc2_1", "property": "lattice thermal conductivity", "of": {"temperature_K": 600}, "method": {"name": "the phonons' Boltzmann equation with three-phonon, four-phonon and isotope scattering but none by spins, and wave-like tunnelling between branches, on forces from r²SCAN+U", "program": "The DFT code, phono3py 4.13 and FourPhonon 1.3, with our own scripts for the force constants", "known_error": "In our test of r²SCAN near 300 K on 7 crystals with such strongly damped phonons, it was typically a factor of 1.4 from the measured value, and mostly too low. None of those was a metal or a magnet, or held hydrogen."}, "notes": ["The crystal is taken as perfectly ordered, and any mixing of its elements on one kind of site, as in a solid solution, would usually lower the conductivity, and greatly if their masses differ widely.", "The conductivity is a mean over directions, for the perfect lattice as it is at 0 K, whether or not that survives to this temperature.", "The force constants were fitted to the forces in 70 randomly displaced supercells, with Born charges found by perturbation theory with PBEsol+U, on the crystal as relaxed in that, with a U of 2.4 eV on V.", "The forces are those of the ferromagnetic state that was calculated, at 0 K. Heat that the spins carry is left out, and so is their scattering of phonons. That scattering would lower the lattice's part, above all where the spins are disordered. In our test at 300 K, MnF₂, MnO and MnTe, and NiO and Fe₂O₃ with a U, came out at 0.7 to 1.4 times their measured conductivities, but Cr₂O₃ at 3.4 times.", "The strongest bonds set the cubic forces' share, which says little of a loosely held atom.", "The carriers' medians are weighted by the heat that each mode carries, and that of the free path needn't be the product of the other two. These medians follow whichever modes still carry the heat, so more scattering can raise them.", "Branches are counted from the lowest at each wavevector.", "The phonons' mesh has 270 wavevectors, and a listed mode's share of the heat is that of all its equivalent wavevectors together. The modes nearest Γ also stand for the longer waves that the mesh misses, so their shares, and those of the lowest frequencies, depend on the mesh.", "Tunnelling between branches is in the conductivity, and is left out of the shares of the heat and of the medians.", "The grains' walls are taken to scatter every phonon. The values by axis within one grain have the bulk crystal's tunnelling.", "An element's sites are numbered in the order in which the structure lists them.", "The heat capacity and the diffusivity too are the vibrations' alone.", "Wavevectors q are in the reciprocal axes of the conventional cell. After ≡ comes the shortest equivalent one.", "The remaining notes are on the crystal's structure and ground state.", "In our tests on oxides, the gap in r²SCAN with a U missed measured ones by 0.5 eV on average, and was about as often too wide as too narrow.", "r²SCAN+U can choose the wrong magnetic order, or give one to a crystal that really has none."], "caution": "Some of these results are doubtful; see the notes after them.", "values": {"conductivity_W_per_m_K": 1.6, "conductivity_by_axis_W_per_m_K": {"a": 1.6, "b": 1.4, "c": 1.9}, "isotopically_pure_conductivity_W_per_m_K": 1.6, "conductivity_in_100_nm_grains_W_per_m_K": 1.4, "conductivity_by_axis_within_one_100_nm_grain_W_per_m_K": {"a": 1.4, "b": 1.2, "c": 1.7}, "frequency_below_which_heat_is_carried_in_100_nm_grains_cm-1": {"50%": 52, "90%": 248}, "percent_of_heat_by_the_lowest_three_branches_in_100_nm_grains": 67, "lattice_thermal_diffusivity_mm2_per_s": 0.66, "isochoric_heat_capacity_MJ_per_m3_K": 2.47, "heat_carriers": {"median_free_path_nm": 16, "median_speed_km_per_s": 2.6, "median_lifetime_ps": 4.7, "percent_of_heat_capacity_that_carries_half_the_heat": 0.47}, "frequency_below_which_heat_is_carried_cm-1": {"50%": 47, "90%": 186}, "percent_of_heat_by_frequency_cm-1": {"0 to 50": 52, "50 to 100": 30, "100 to 150": 7, "150 to 200": 2, "200 to 250": 1, "250 to 300": 2, "300 to 350": 1, "over 350": 5}, "percent_of_heat_by_branch": {"1": 18, "2": 33, "3": 21, "4": 5, "5": 2, "6": 1, "7 to 60": 19}, "modes_that_carry_the_most_heat": [{"branch": 3, "at": "q = (0, 0, 1/9)", "equivalent_wavevectors": 2, "frequency_cm-1": 40, "speed_km_per_s": 6.1, "lifetime_ps": 11, "percent_of_heat": 5.4}, {"branch": 3, "at": "q = (1/5, 0, 0)", "equivalent_wavevectors": 2, "frequency_cm-1": 39, "speed_km_per_s": 5.4, "lifetime_ps": 8.9, "percent_of_heat": 4.0}, {"branch": 2, "at": "q = (1/5, 0, 1/9)", "equivalent_wavevectors": 4, "frequency_cm-1": 30, "speed_km_per_s": 3.0, "lifetime_ps": 16, "percent_of_heat": 3.9}, {"branch": 2, "at": "q = (1/5, 1/3, 0)", "equivalent_wavevectors": 4, "frequency_cm-1": 34, "speed_km_per_s": 2.9, "lifetime_ps": 13, "percent_of_heat": 3.6}, {"branch": 2, "at": "q = (0, 0, 1/9)", "equivalent_wavevectors": 2, "frequency_cm-1": 18, "speed_km_per_s": 2.7, "lifetime_ps": 34, "percent_of_heat": 3.4}, {"branch": 3, "at": "q = (1/5, 0, 1/9)", "equivalent_wavevectors": 4, "frequency_cm-1": 52, "speed_km_per_s": 5.1, "lifetime_ps": 4.6, "percent_of_heat": 3.1}, {"branch": 2, "at": "q = (0, 1/3, 0)", "equivalent_wavevectors": 2, "frequency_cm-1": 25, "speed_km_per_s": 2.6, "lifetime_ps": 19, "percent_of_heat": 2.9}, {"branch": 2, "at": "q = (0, 1/3, 1/9)", "equivalent_wavevectors": 4, "frequency_cm-1": 35, "speed_km_per_s": 2.9, "lifetime_ps": 10.0, "percent_of_heat": 2.8}], "heat_capacity_weighted_anharmonic_linewidth_percent_of_frequency": 6.5, "cubic_forces_at_classical_thermal_displacements_percent_of_harmonic": 23, "four_phonon_percent_of_heat_carrying_phonons_scattering": 13, "tunnelling_percent_of_conductivity": 36}, "structure": {"cell": {"a": 9.417, "b": 11.841, "c": 5.742}, "sites": [["La", "4a", 0, 0.1051, 0], ["La", "8b", 0.1945, 0.3928, 0.0368], ["V", "4a", 0, 0.3074, 0.5739], ["O", "4a", 0, 0.286, 0.2439], ["O", "4a", 0, 0.453, 0.7151], ["O", "8b", 0.1518, 0.2391, 0.7425], ["O", "8b", 0.1593, 0.012, 0.2712]], "relaxed_in": "r²SCAN+U (U = 1 eV on V)", "starting_structure": "a calculated one from the Alexandria database"}, "ground_state": {"method": "r²SCAN+U", "program": "dft", "energy_above_hull_meV_per_atom": 64, "magnetic_order": "ferromagnetic", "kind_of_order_is_decided_in_this_method": false}, "notes_on_the_results": {"notes": ["The conductivity would be 10% higher without four-phonon scattering, and unchanged in the relaxation-time approximation.", "Our own correction for the longest sound waves, which phono3py's mesh samples poorly, gives 12% of the conductivity.", "Tunnelling isn't calculated again for the mean values without four-phonon scattering, with one isotope of each element and in grains, but is held at 0.58 W/(m K).", "By the fitted force constants, the lowest optical mode at Γ is 64 cm⁻¹, with 88% of its kinetic energy on La (72% on La2 and 16% on La1); and the lowest mode of the waves that double the cell, at the zone-boundary point q = (1, 0, 0) ≡ (0, 1, 0), is 43 cm⁻¹, with 81% of its kinetic energy on La (79% on La2) and 11% on O.", "At 600 K its phonons are strongly damped. Heat then also shifts their frequencies, which is left out, and can change the value by a third or more.", "A separate calculation of its harmonic spectrum, by frozen waves, found no imaginary mode at its own wavevectors.", "The remaining notes are on the crystal's structure and ground state.", "The magnetic order is undecided, since the lowest states are too close to rank with confidence.", "The gap depends on the order: in r²SCAN+U and on the same k-points, another state, with opposed spins and no net moment, has a gap that is 0.11 eV wider."]}, "run_times": {"this_property": ["Drawing of randomly displaced supercells: 2 s on 4 vCPUs (Intel Xeon).", "r²SCAN+U single point, 74 runs (spin-polarised): from 39 s (60 atoms, 6 k-points) to 4.1 min (100 atoms, 9 k-points) on 16 vCPUs (AMD EPYC), summing to 2.1 h.", "PBEsol+U single point, 5 runs (20 atoms, spin-polarised): from 14 s (16 k-points, light settings) to 68 s (120 k-points) on 4 vCPUs (AMD EPYC), summing to 2.5 min.", "PBEsol+U search for the lowest filling of the orbitals, 2 runs (20 atoms, 8 k-points, spin-polarised, light settings): 11 to 33 s each on 4 vCPUs (AMD EPYC).", "PBEsol+U relaxation (20 atoms, 32 k-points, spin-polarised, 6 steps): 24 s on 16 vCPUs (AMD EPYC).", "PBEsol+U single point with band energies, 2 runs (20 atoms, 120 k-points, spin-polarised): 25 s (bands at 4 k-points) and 51 s (bands at 56 k-points) on 16 vCPUs (AMD EPYC).", "PBEsol+U DFPT permittivity and Born charges with their ground state (20 atoms, 90 k-points, 144-point k-mesh for the field's response in a reduced basis, spin-polarised): 8.6 min on 16 vCPUs (AMD EPYC).", "phono3py and FourPhonon, phonon Boltzmann transport with three-phonon scattering and randomly sampled four-phonon processes, after a fit of force constants to given forces (20 atoms, 270 three-phonon q-points): 5.2 min on 16 vCPUs (Intel Xeon).", "Together these used 39 vCPU-hours."]}}